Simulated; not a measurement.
{"formula": "NaLiScCl5", "space_group": "C2/c", "property": "Bader charges", "method": {"name": "r²SCAN+rVV10, with Bader's analysis of the density", "program": "our DFT code", "known_error": "In our tests on over 100 crystals, our DFT code's and VASP's mean charges of an element differed by 0.01 e in the median, and by about 0.3 e at most, in perchlorates, where our DFT code's match a calculation with all the electrons."}, "notes": ["Sites are numbered by element in the order of the structure's list, and are given only where an element's atoms differ by 0.05 e or more.", "A Bader charge is not an oxidation state: in a salt it's usually smaller, and in an alloy it also counts how the atoms share the space.", "Our own script averages the atoms' charges, and gives any maximum of the density on a bond between two like atoms of a non-metal or metalloid to those atoms.", "The remaining notes are on the crystal's structure and ground state.", "The gap of a halide in r²SCAN+rVV10 is typically 25 to 35% too narrow, by our tests."], "structure": {"cell": {"a": 7.798, "b": 11.463, "c": 9.161, "beta": 111.29}, "sites": [["Na", "4e", 0, 0.3824, 0.25], ["Li", "4e", 0, 0.6966, 0.25], ["Sc", "4a", 0, 0, 0], ["Cl", "4e", 0, 0.092, 0.25], ["Cl", "8f", 0.1433, 0.1833, 0.6283], ["Cl", "8f", 0.1839, 0.4265, 0.9512]], "relaxed_in": "r²SCAN+rVV10", "starting_structure": "a calculated one from the Alexandria database"}, "values": {"mean_charges_e": {"Na": 0.9, "Li": 0.9, "Sc": 2.03, "Cl": -0.77}, "charges_of_unlike_sites_e": {"Cl1": -0.72, "Cl2": -0.77, "Cl3": -0.78}, "mean_basin_volumes_Å3": {"Na": 10.8, "Li": 3.5, "Sc": 9.6, "Cl": 33.3}}, "ground_state": {"method": "r²SCAN+rVV10", "program": "our DFT code", "energy_above_hull_meV_per_atom": 38, "magnetic_order": "none"}, "run_times": {"this_property": ["Our DFT code, r²SCAN+rVV10 single point with Bader charges (16 atoms, 96 k-points): 16 s on 16 vCPUs (Intel Xeon)."]}}